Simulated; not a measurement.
{"formula": "VSe5", "space_group": "Cmcm", "property": "surface energy and work function", "of": {"face": "(0 0 1)", "terminations": ["half a plane of Se, with Se at 1.58 Å beneath it as cut", "half a plane of Se, with Se at 1.06 Å and VSe at 2.20 Å beneath it as cut"]}, "method": {"name": "r²SCAN+rVV10 on a slab", "program": "dft", "known_error": "In our r²SCAN tests on four faces of Fe and Ni, work functions were 0.25 to 1.0 eV too low, and Fe's mean surface energy matched measurement; other magnets' are untested."}, "notes": ["The slab was started in the crystal's magnetic order, and no other was tried at the face.", "The surface stress is rough: in our test on one face of a metal, it went from 0.8 to 1.9 N/m with the mesh and the thickness.", "Layers, chains or molecules can stay where the learned potential left them, with forces under the limit, so the outer atoms' moves are unsure.", "The moments are sizes, for each element's outermost atoms, however deep those lie. Each is within a sphere whose radius is about 0.4 of its atom's shortest bond, so a change in that bond at the face changes the value by that alone.", "The cut leaves half of one plane on each side, and a face that ends in a whole plane can have very different values.", "The cut breaks 8.4 Se–Se (2.54 to 2.88 Å) and 2.1 V–Se (2.58 Å) bonds per nm², for the two new faces together.", "The slab's two sides differ, so its energy and stress are their means, and any pair of numbers is in the order of the terminations.", "The slab is bare and stoichiometric. A learned potential (PET-OMat) chose its cut and starting positions, from which r²SCAN+rVV10 relaxed it, with its middle held. A reconstruction may have been missed, and no other thickness was tried.", "The remaining notes are on the crystal's structure and ground state.", "r²SCAN+rVV10 can give a metal moments that are too large, or that the real one lacks, and can choose the wrong order."], "caution": "Some of these results are doubtful; see the notes after them.", "values": {"mean_surface_energy_J_per_m2": 0.4, "work_function_eV": null, "mean_tensile_surface_stress_averaged_over_directions_N_per_m": 0.4, "outer_atoms_move_out_from_slab_middle_A": [{"Se": -0.23}, {"Se": -0.07}], "moment_within_spheres_of_topmost_atoms_μB": [{"V": 1.21}, {"V": 1.17}], "their_moment_within_spheres_in_the_crystal_μB": [{"V": 1.22}, {"V": 1.22}]}, "structure": {"cell": {"a": 3.553, "b": 13.451, "c": 11.98}, "sites": [["V", "4c", 0, 0.1847, 0.25], ["Se", "4c", 0, 0.8238, 0.25], ["Se", "8f", 0, 0.2842, 0.0661], ["Se", "8f", 0, 0.4289, 0.6546]], "relaxed_in": "r²SCAN+rVV10", "starting_structure": "a calculated one from the Alexandria database", "slab": {"atoms": 48, "thickness_A": 12.0, "surface_cell": {"a": 6.96, "b": 14.21, "gamma": 104.8}}}, "ground_state": {"method": "r²SCAN+rVV10", "program": "dft", "energy_above_hull_meV_per_atom": 15, "magnetic_order": "antiferromagnetic"}, "notes_on_the_results": {"notes": ["The crystal has next to no gap, but the slab has one of 0.48 eV, and its Fermi level is taken at the middle of that. So its levels are unreliable, and aren't given as values.", "Another cut of this face gives 0.42 J/m², as the mean of its two sides.", "The remaining notes are on the crystal's structure and ground state.", "In its magnetic order, a distortion shifts atoms by up to 0.02 Å, which is averaged out in the structure that is given.", "The ground state's bands, in r²SCAN+rVV10, touch or overlap only slightly, and that functional can close a real gap."]}, "run_times": {"this_property": ["The learned potential PET-OMat, first guess at the structure, which DFT may not use (48 atoms): 13 s on 4 vCPUs (AMD EPYC).", "The learned potential PET-OMat, screening and relaxations of candidate slabs, 3 runs (at most 96 atoms): from 46 s (1 face) to 4.6 min (6 faces) on 16 vCPUs, summing to 8.5 min.", "r²SCAN+rVV10 relaxation in a fixed cell, 5 runs (spin-polarised, cell with vacuum): from 4.5 min (96 atoms, 9 k-points, 5 steps) to 19 min (96 atoms, 9 k-points, 19 steps) on 16 vCPUs (AMD EPYC), summing to 54 min.", "r²SCAN+rVV10 single point, 7 runs (spin-polarised): from 3.5 min (48 atoms, 192 k-points) to 5.0 min (96 atoms, 20 k-points, cell with vacuum) on 16 vCPUs (AMD EPYC), summing to 28 min.", "r²SCAN+rVV10 single point (96 atoms, 16 k-points, spin-polarised, cell with vacuum): 5.4 min on 32 vCPUs (AMD EPYC).", "r²SCAN+rVV10 single point with band energies, 2 runs (48 atoms, 32 k-points, bands at 17 k-points, spin-polarised, cell with vacuum): 5.6 to 6.4 min each on 16 vCPUs (AMD EPYC).", "r²SCAN+rVV10 single point with band energies (96 atoms, 16 k-points, bands at 14 k-points, spin-polarised, cell with vacuum): 10 min on 32 vCPUs (AMD EPYC).", "Together these used 36 vCPU-hours.", "These runs were for 5 cuts of its faces together."]}}